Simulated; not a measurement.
{"formula": "Ta2NbMo3", "space_group": "P4/mmm", "property": "electric field gradients and quadrupole couplings", "method": {"name": "r²SCAN", "program": "dft", "known_error": "In our tests on 74 crystals, 83 quadrupole couplings of various elements lay typically 10% from the measured ones, and within 25% four times in five, though small ones can be far off."}, "notes": ["Spin–orbit coupling is left out, which can move the gradients at and beside Ta. In our tests it moved some heavy elements' by next to nothing, and Bi's in Bi₂Se₃ by over half."], "caution": "Some of these results are doubtful; see the notes after them.", "structure": {"cell": {"a": 3.216, "c": 9.654}, "sites": [["Ta", "2g", 0, 0, 0.3336], ["Nb", "1a", 0, 0, 0], ["Mo", "1d", 0.5, 0.5, 0.5], ["Mo", "2h", 0.5, 0.5, 0.1664]], "relaxed_in": "r²SCAN", "starting_structure": "a calculated one from the Alexandria database"}, "values": {"sites": null}, "ground_state": {"method": "r²SCAN", "program": "dft", "energy_above_hull_meV_per_atom": 2, "magnetic_order": "none"}, "notes_on_the_results": {"notes": ["The gradients are for atoms at rest. Vzz is the tensor's principal value of largest size, in 10²¹ V/m², and η its asymmetry. C_Q is the size of eQVzz/h, for ⁹³Nb, which has spin 9/2 and Q = −320 mb (Stone, IAEA, INDC(NDS)-0833, 2021). A site's number counts its element's sites in the structure's order. None is given as a value, since a gradient at Nb didn't settle.", "The gradient at Nb didn't settle, since its Vzz of about −0.43 changes by 0.13 on a coarser mesh of k-points.", "Vzz at other sites: Ta +0.30, Mo1 +0.32, Mo2 −0.06. Vzz at Ta and Mo is unsure, since it changes much with the k-points.", "At another element's site that isn't called unsure, a coarser mesh of k-points may change the gradient by up to a quarter, or by 0.04 × 10²¹ V/m² where it is small."]}, "run_times": {"this_property": ["r²SCAN single point with electric field gradients (6 atoms, 3,888 k-points): 11 s on 16 vCPUs (AMD EPYC).", "r²SCAN single point with electric field gradients (6 atoms, 1,960 k-points): 18 s on 4 vCPUs (AMD EPYC).", "Together these used 4.1 vCPU-minutes."]}}